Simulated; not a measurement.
{"formula": "Zn2MoO4(TeO3)", "space_group": "P2_1", "property": "Seebeck coefficient against doping and temperature", "of": {"carriers": "electrons"}, "method": {"name": "Boltzmann equation at a constant relaxation time, on HSE06's bands with spin–orbit coupling, as our own script fitted them to its levels and r²SCAN's", "program": "The DFT code and BoltzTraP2 26.3.1", "known_error": "In our only tests with gaps over 1 eV in r²SCAN, on three oxides and TiCoSb, whose gaps reach 2.2 eV, it fell short of all 14 measured coefficients, typically by a third."}, "notes": ["BoltzTraP2 interpolated the bands from 140 k-points that symmetry leaves distinct, and misses further points near the edges by about 1 meV.", "Each mass is that of one parabolic band with as many electrons and the same conductivity or Seebeck coefficient.", "The values without an axis are for grains of all orientations side by side. In so low a symmetry the axes are the conductivity's principal ones, which are found anew at each doping and temperature.", "While one sign of carrier conducts, the coefficient depends on how the relaxation time changes with energy, and not on its length. The second set of values has scattering in proportion to the density of states, which in doped crystals missed measurements by more, nearly always falling short, and sometimes had the wrong sign.", "Doping only moves the Fermi level in the static crystal's bands, which is crude at 10²¹ per cm³. Phonon drag and polarons are left out, and whether the crystal can be so doped or so heated isn't calculated.", "The remaining notes are on the crystal's structure and ground state.", "In a wide-gap oxide of Ti, V, Nb, Ta, Mo or W, the gap in r²SCAN is typically 0 to 15% below the measured edge of absorption, by our tests."], "caution": "Some of these results are doubtful; see the notes after them.", "structure": {"cell": {"a": 5.163, "b": 8.43, "c": 7.267, "beta": 99.53}, "sites": [["Zn", "2a", 0.0233, 0, 0.2616], ["Zn", "2a", 0.4476, 0.176, 0.9859], ["Mo", "2a", 0.4227, 0.67, 0.4832], ["Te", "2a", 0.0141, 0.8886, 0.8574], ["O", "2a", 0.1882, 0.346, 0.954], ["O", "2a", 0.2057, 0.6972, 0.8689], ["O", "2a", 0.2212, 0.5204, 0.5522], ["O", "2a", 0.2454, 0.8484, 0.4473], ["O", "2a", 0.2522, 0.9891, 0.0487], ["O", "2a", 0.2872, 0.1935, 0.3453], ["O", "2a", 0.4966, 0.1096, 0.7337]], "relaxed_in": "r²SCAN", "starting_structure": "a measured one from the Crystallography Open Database"}, "values": {"net_doping_per_cm3": [1e+18, 1e+19, 1e+20, 1e+21], "seebeck_coefficient_microvolt_per_K": {"300 K": [-615, -418, -235, -104], "600 K": [-739, -541, -345, -166], "900 K": [-788, -590, -392, -199]}, "seebeck_coefficient_with_scattering_by_density_of_states_microvolt_per_K": {"300 K": [-519, -322, -134, -20], "600 K": [-641, -443, -249, -83], "900 K": [-710, -512, -315, -132]}, "seebeck_coefficient_by_axis_microvolt_per_K": {"best conducting": {"300 K": [-648, -451, -266, -117], "600 K": [-752, -554, -358, -168], "900 K": [-790, -592, -394, -197]}, "second": {"300 K": [-562, -415, -231, -105], "600 K": [-739, -541, -345, -167], "900 K": [-791, -593, -396, -204]}, "third": {"300 K": [-611, -364, -174, -37], "600 K": [-693, -495, -302, -149], "900 K": [-772, -573, -377, -198]}}, "conductivity_over_relaxation_time_1e18_per_ohm_m_s": {"300 K": [0.0086, 0.085, 0.78, 5.0], "600 K": [0.005, 0.05, 0.48, 4.0], "900 K": [0.0036, 0.036, 0.35, 3.1]}, "conductivity_over_relaxation_time_by_axis_1e18_per_ohm_m_s": {"best conducting": {"300 K": [0.012, 0.12, 1.2, 9.5], "600 K": [0.0085, 0.085, 0.84, 7.3], "900 K": [0.0063, 0.063, 0.63, 5.7]}, "second": {"300 K": [0.0069, 0.068, 0.62, 3.9], "600 K": [0.0039, 0.039, 0.38, 3.1], "900 K": [0.0028, 0.028, 0.28, 2.5]}, "third": {"300 K": [0.0069, 0.068, 0.56, 1.7], "600 K": [0.0025, 0.025, 0.24, 1.5], "900 K": [0.0016, 0.016, 0.15, 1.3]}}, "fermi_level_above_the_conduction_band_bottom_eV": {"300 K": [-0.12, -0.06, 0.0, 0.09], "600 K": [-0.32, -0.2, -0.08, 0.06], "900 K": [-0.55, -0.37, -0.19, 0.0]}, "conductivity_mass_in_electron_masses": {"300 K": [3.3, 3.3, 3.6, 5.6], "600 K": [5.7, 5.7, 5.8, 7.0], "900 K": [7.9, 7.9, 8.0, 9.0]}, "seebeck_mass_in_electron_masses": {"300 K": [2.6, 2.6, 2.8, 3.8], "600 K": [3.3, 3.4, 3.4, 3.5], "900 K": [3.3, 3.3, 3.3, 3.2]}, "highest_power_factor_over_relaxation_time_1e10_W_per_m_K2_s": {"300 K": 5.7, "600 K": 11, "900 K": 12}, "doping_at_that_power_factor_per_cm3": {"300 K": 6e+20, "600 K": 9e+20, "900 K": 1e+21}, "seebeck_coefficient_at_that_power_factor_microvolt_per_K": {"300 K": -130, "600 K": -171, "900 K": -199}, "gap_of_these_bands_eV": 4.79}, "ground_state": {"method": "r²SCAN", "program": "dft", "energy_above_hull_meV_per_atom": 0, "magnetic_order": "none"}, "notes_on_the_results": {"notes": ["The bands are r²SCAN's, corrected by a fit to HSE06's own levels at 49 k-points. Near the edges the fit misses a point that is left out of it by about 18 meV, on average.", "The bands have a gap of 4.79 eV, against a gap of 3.81 eV in r²SCAN with spin–orbit coupling.", "Within 0.3 eV of their bottom, the conduction bands have minima at Γ (one valley), at the zone-boundary point k = (0, 0, 0.5) (one valley, in one spin–orbit branch, 0.08 eV higher), at the zone-boundary point k = (0, 0.5, 0.5) (one valley, 0.11 eV higher), at a point near k = (0.14, 0, 0.27) (2 valleys, in one spin–orbit branch, 0.18 eV higher) and further off at other points. Here k is in the reciprocal axes of the conventional cell. Near the valence band's top the fit misses one of HSE06's own levels by 87 meV. Valleys with a barrier of under 15 meV between them count as one. Where the coupling parts the spins, a valley that is named for a point may lie beside it.", "The highest power factor is sought among the dopings of 10¹⁷ to 10²¹ per cm³ that give the coefficient the carriers' own sign, and leave the Fermi level within 0.5 eV of the gap. At 900 K it is still rising at one of those limits."]}, "run_times": {"this_property": ["r²SCAN+SOC single point with band energies, 5 runs (22 atoms, 36 k-points): from 26 s (bands at 7 k-points) to 61 s (bands at 65 k-points) on 16 vCPUs (AMD EPYC), summing to 3.7 min.", "Gaussian-process model of a hybrid's correction to the bands, 4 runs: 2 to 3 s each on 4 vCPUs (AMD EPYC), summing to 11 s.", "HSE06+SOC single point with band energies, 4 runs (22 atoms, 12 k-points, light settings): from 2.1 min (bands at 9 k-points) to 2.7 min (bands at 12 k-points) on 32 vCPUs (AMD EPYC), summing to 9.8 min.", "BoltzTraP2, band interpolation and Boltzmann transport (22 atoms, 36 bands, 140 irreducible k-points): 10 s on 4 vCPUs (AMD EPYC).", "BoltzTraP2, band interpolation and search for valleys (22 atoms, 36 bands, 140 irreducible k-points): 4 s on 4 vCPUs (AMD EPYC).", "Together these used 6.2 vCPU-hours."]}}